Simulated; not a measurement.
{"formula": "ZnO2", "space_group": "Pa-3", "property": "point defect", "of": {"defect": "N on O's site"}, "method": {"name": "r²SCAN supercell at one k-point, searched from several starting structures in PBEsol, corrected for its size, and set against HSE06's band edges", "program": "VASP 6.6.1, with our DFT code for the band edges and the permittivity, and pydefect 0.10.1 for the correction", "known_error": "Twenty-four acceptors' levels were 0.26 eV from measured ones on average, and mostly too deep; formation energies were 0.5 eV off for Schottky and Frenkel pairs, nearly all in halides, and a like calculation of neutral oxygen vacancies was 0.8 eV off."}, "notes": ["Charges from +1 to −1 were calculated, in a supercell of 96 atoms whose images lie 9.7 Å apart. There, at one mean-value k-point, away from Γ, VASP relaxed nine defect structures with PBEsol, and then, with r²SCAN, the best at each charge that the defect held. A relaxation stops, often at its first step in the second functional, once it is predicted to gain under 4 meV more in the first or 8 meV in the second, and that gain is counted. One that runs out of steps may have up to 50 meV left. The size correction (after Kumagai and Oba) uses a static permittivity of 9.9.", "The remaining notes are on the crystal's structure and ground state.", "The gap in r²SCAN is typically 20 to 30% too narrow, by our tests."], "caution": "Some of these results are doubtful; see the notes after them.", "structure": {"cell": {"a": 4.873}, "sites": [["Zn", "4a", 0, 0, 0], ["O", "8c", 0.4122, 0.4122, 0.4122]], "relaxed_in": "r²SCAN", "starting_structure": "a calculated one from the Materials Project"}, "values": {"host_band_gap_eV": 4.47, "stable_charges": [1, 0, -1], "transition_levels": [{"charges": "+1/0", "above_valence_band_eV": 0.77, "below_conduction_band_eV": 3.7}, {"charges": "0/-1", "above_valence_band_eV": 2.09, "below_conduction_band_eV": 2.38}], "formation_energy_with_fermi_level_at_valence_band_top_eV": {"+1": 2.59, "0": 3.36, "-1": 5.45}, "formation_energy_with_fermi_level_in_mid_gap_eV": 3.21, "growth_for_these_energies": {"chemical_potentials_from_elements_at_0_K_eV": {"N": -1.03, "O": 0.0}, "in_equilibrium_with": ["the phases into which the crystal would decompose, in its place", "N₂ gas at 1000 K and 1 bar", "solid ZnO from the Materials Project"]}, "unpaired_electrons": {"+1": 0, "0": 1, "-1": 0}, "capture_of_a_carrier": {"charge_before": 0, "captures": "electron", "zero_phonon_line_eV": 2.38, "relaxation_energy_eV": 1.09, "mean_phonon_energy_meV": 84, "huang_rhys_factor": 13.0, "classical_barrier_to_nonradiative_capture_eV": 0.38, "emission_peak_if_radiative_eV": 1.29, "emission_width_at_300_K_eV": 0.74}}, "ground_state": {"method": "r²SCAN", "program": "our DFT code", "energy_above_hull_meV_per_atom": 213, "magnetic_order": "none"}, "notes_on_the_results": {"notes": ["Aligned by the mean electrostatic potential, HSE06's valence-band top lies 0.97 eV below r²SCAN's, and its conduction-band bottom 0.65 eV above r²SCAN's, whose gap is 2.86 eV with the supercell's settings. Unless it is said below, a deep level stays put while those edges move, so its depth changes by that edge's shift.", "At a charge of −1, it has 2 O at 1.45 Å, where O had 1 O at 1.48 Å, and lies 0.3 Å off the site, and one O atom has moved 1.3 Å towards the defect's site. At a charge of 0, with one unpaired electron and 50% of the atoms' spin on one N, it has 2 O at 1.36 Å, where O had 1 O at 1.48 Å, and lies 0.4 Å off the site, and one O atom has moved 1.4 Å towards the defect's site. At a charge of +1, it has 2 O at 1.29 Å, where O had 1 O at 1.48 Å, and lies 0.4 Å off the site, and one O atom has moved 1.5 Å towards the defect's site.", "By these energies the crystal can't form from O₂ at 1000 K and 1 bar (−1.10 eV for O), so, of the growths that its competing phases allow, the one that needs the least of that gas is taken, whether or not it is the best. These energies put the crystal 204 meV per atom above its competing phases of other formulas, so it is taken as level with them, which narrows the chemical potentials' range or fixes them.", "At a charge of 0 the defect can capture an electron from the conduction-band bottom, which frees 2.38 eV. The atoms then move, by 2.4 amu^½ Å in mass-weighted distance, and give 1.09 eV to phonons, so the emission peaks at 1.29 eV. Of that relaxation, 0.33 eV is the correction for the cell's size, mostly for the ions' polarisation beyond it. The motion and its forces are only those within the cell. By the forces that set off that motion, the phonons' mean energy is 84 meV, and so the Huang–Rhys factor is 13. That makes the band 0.71 eV wide at half its height in the cold, and 0.74 eV at 300 K. The two states' parabolas cross 0.38 eV up, which is the classical barrier to capture without light. Any error in HSE06's gap passes into these energies. Stiff modes rule the phonons' mean energy, so the Huang–Rhys factor is a lower bound. The electron is taken from its band's edge, though by this method it first traps itself in this crystal, by at least 2.22 eV, which would lower the zero-phonon line by as much. In our tests in GaN, this method's emission peaks were 0.15 to 0.9 eV too low.", "No growth is in equilibrium with so unstable a crystal. Its own atoms' chemical potentials are on average 0.20 eV higher than those that are used, and one element's may be several times that, which would shift the formation energies, but not the levels.", "The level (+1/0) lies inside r²SCAN's own valence band, and would leave the gap if it moved with that edge to HSE06's. Only the nearest neighbours are listed, so longer bonds may be left out. HSE06 often makes so wide a gap too narrow, by a few tenths of an eV or, in the widest, by over 2 eV, so levels may lie further from one edge or both than is given, and one just inside the true gap may be missed. The edges' error also passes into the formation energies of charged states, and of those with a shallow or localised carrier.", "The remaining notes are on the crystal's structure and ground state.", "Learned potentials relaxed some other structures of this formula and put them higher, and DFT didn't calculate them, so one may still be lower."]}, "run_times": {"this_property": ["Our DFT code, r²SCAN single point (12 atoms, 5×5×5 k-mesh): 4 s on 4 vCPUs (AMD EPYC).", "Our DFT code, HSE06 single point with band energies, 2 runs (12 atoms, 5×5×5 k-mesh): 24 s (bands at 1 k-point) and 27 s (bands at 2 k-points) on 16 vCPUs.", "Our DFT code, r²SCAN single point with band energies (12 atoms, 250 k-points, bands at 4 k-points): 5 s on 4 vCPUs (AMD EPYC).", "Our DFT code, r²SCAN DFPT Γ-point phonons, permittivity and Born charges with their ground state (12 atoms, 5×5×5 k-mesh, further k-points of its own for the field's response): 15 s on 16 vCPUs (AMD EPYC).", "pydefect, finite-size charge corrections, 23 runs: 2 to 4 s each on 4 vCPUs (AMD EPYC), summing to 76 s.", "Its runs, timed or not, include those on the perfect crystal, and any on an element, but not those behind its hull of competing phases."]}}